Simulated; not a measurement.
{"fragment": "Al(N(CH3)2)2Br", "formula": "AlC4H12N2Br", "face": "Al₃Ta(110)", "about": "Part of a network of reactions for the thermal atomic layer deposition of Al3Ta on itself. The slab was cut from the crystal at rev-vdW-DF2's lattice (a = 3.846, c = 8.550 Å), and is 8.1 Å thick, with its lowest 57% of atoms held and Al outermost. In rev-vdW-DF2 it had the lowest surface energy of 23 endings of 9 low-index faces that aren't polar, each in its smallest cell, at chemical potentials midway between those of the film's equilibria with its two neighbouring solids. In rev-vdW-DF2's tests of this slab with Cl, CO and an adatom, a finer k-mesh than the energies' moved an energy of adsorption by up to 0.01 eV (0.7%), a wider cell (where the site was the same) by 0.01 eV (0.6%), and more held layers by 0.04 eV (2.3%), where the percentages are of those energies' mean size.", "method": "Plane-wave PAW DFT. rev-vdW-DF2 made the structures and vibrations, from starts that learned potentials proposed, and r²SCAN+rVV10, optB88-vdW and RPBE are single points on those structures. optB88-vdW is close kin to rev-vdW-DF2, so their agreement shows little, and RPBE has no dispersion, so it binds large fragments too weakly. A star marks what is adsorbed. Each fragment is alone in its cell on a clean face, where a film that grows is crowded and rough. Energies are electronic, with no zero-point energy unless they say so. The slab is Al66Ta18, with its lowest 48 atoms held, in a cell of 1.40 nm² by 25 Å, with a dipole correction. Its k-mesh is 2×2 shifted for structures and 3×3 for energies, which are extrapolated from a Gaussian smearing of 0.2 eV. Each energy had a search for lower electronic states. rev-vdW-DF2's also tested for a magnet, and the other methods have spin only where it found one. Free molecules and solids were relaxed in rev-vdW-DF2 too, in cells and meshes of their own, and each method has one cutoff for them and the slab. Atoms count as bonded within 1.22 times the sum of their covalent radii plus 0.1 Å, and hollows of different stacking aren't told apart. Wavenumbers are with the slab held still, so by the reduced mass the stretch of a bond to one of its atoms is too low, by up to about half where that atom is much the lighter.", "search": "The learned potential PET-MAD relaxed 112 starts, which were made by docking it at random sites. It then tried 96 changes to the lowest. Another learned potential relaxed 144 more starts. DFT relaxed 4 of the proposed structures.", "known_errors": ["Against 9 binding energies of H, O and small molecules on Ru, Rh and Ir, derived from measurements, the mean absolute error was 0.33 eV (29% of the mean size) in rev-vdW-DF2, 0.49 (43%) in r²SCAN+rVV10, 0.33 (29%) in optB88-vdW and 0.29 (25%) in RPBE. In rev-vdW-DF2, all of them were too strong. RPBE's error is mostly that of NH₃ and two alkanes, which it binds too weakly or not at all. In rev-vdW-DF2, 7 differences between them of over 0.2 eV (0.61 on average) were 25% off, and 100% had the right sign. So rev-vdW-DF2 missed our pass mark (0.2 eV and 25%, with differences under 50% off and 85% right in sign). Trends between faces are barely tested. No measured case had a halogen, a precursor or a large ligand, or was on Mo or a compound.", "In all 26 whole reactions that were checked against tabulated enthalpies (of metal halides, carbonyls and RuO₄), all four methods put the way from the gaseous precursor to the film too far uphill, by a mean 1.6 to 1.9 eV a molecule (47% to 57% of the mean size). Their spread doesn't show this error, and how it's shared among the steps is unknown.", "A random 75 early fragments were searched again, about three times as hard and from another seed. In rev-vdW-DF2 that found a state over 0.1 eV lower (3% of a mean formation energy) in 6 of them, by at most 0.8 eV. The larger ones among them had had about 50 to 65 starts on PET-MAD, where later ones have 112."], "first_starts_that_became_something_else_on_PET-MAD": {"Al(N(CH3)2)2* + Br*": 2}, "adsorption_energy_eV": {"reaction": "Al(N(CH3)2)2Br(g) → Al(N(CH3)2)2Br*", "rev-vdW-DF2": -3.15, "r²SCAN+rVV10": -3.35, "optB88-vdW": -3.17, "RPBE": -1.56, "range": "1.79 eV, 64% of their mean size (0.20 eV without RPBE)", "signs": "agree"}, "formation_energy_eV": {"reaction": "Al(solid) + HBr(g) + 4 CH4(g) + 2 NH3(g) → Al(N(CH3)2)2Br* + 5.5 H2(g)", "rev-vdW-DF2": -0.96, "r²SCAN+rVV10": -0.71, "optB88-vdW": -1.29, "RPBE": 1.64, "range": "2.93 eV, 255% of their mean size (0.58 eV without RPBE)", "signs": "differ, but only by RPBE's"}, "desorption": {"about": "Whole, by detailed balance with an ideal gas, assuming that every collision sticks with no barrier, on 15 sites a nm². It may react sooner. The adsorbate's atoms vibrate harmonically on a rigid slab, with imaginary modes and those under 50 cm⁻¹ raised to that, which understates the entropy of what is loosely bound.", "°C": [200, 300, 400], "rev-vdW-DF2_zero_point_change_on_adsorbing_eV": 0.05, "free_energy_of_adsorption_at_10_Pa_eV": {"rev-vdW-DF2": [-1.55, -1.23, -0.91], "r²SCAN+rVV10": [-1.75, -1.43, -1.11], "optB88-vdW": [-1.57, -1.25, -0.93], "RPBE": [0.04, 0.36, 0.68]}, "log10_rate_constant_per_s": {"rev-vdW-DF2": [-12.8, -7.1, -3.1], "r²SCAN+rVV10": [-14.9, -8.9, -4.6], "optB88-vdW": [-13.0, -7.2, -3.3], "RPBE": [4.2, 6.9, 8.8], "range": [19.1, 15.8, 13.4], "range_without_RPBE": [2.1, 1.8, 1.5]}}, "in_rev-vdW-DF2": {"bonded": "Al to 4 Al and 1 Ta; N to 1 Al (×2)", "bonds_to_the_slab_Å": {"Al1–Ta(s)": [2.81], "Al1–Al(s)": [2.84, 2.84, 3.15, 3.15], "N7–Al(s)": [2.02], "N16–Al(s)": [2.02]}, "own_bonds_Å": {"Al1–Br2": 2.39, "Al1–N7": 2.02, "C3–N7": 1.48, "N7–C8": 1.48, "Al1–N16": 2.02, "C12–N16": 1.48, "N16–C17": 1.48}, "bader_charge_e": -0.88, "bader_charges_e": {"Al1": 1.7, "Br2": -0.79, "C3": 0.29, "N7": -1.49, "C8": 0.3, "C12": 0.29, "N16": -1.49, "C17": 0.3}, "work_function_eV": {"clean": 4.01, "with_it": 3.69}, "d_band_centre_of_the_bonded_atoms_when_clean_eV": 0.47, "largest_move_of_a_slab_atom_Å": 0.16, "wavenumbers_cm-1": "40 47 69 78 128 136 172 181 194 199 216 229 249 263 270 287 332 346 358 383 437 467 495 495 876 881 1012 1016 1069 1074 1080 1086 1134 1137 1194 1197 1379 1384 1403 1409 1411 1415 1425 1430 1435 1445 1457 1461 2893 2896 2898 2900 2946 2952 2958 2960 2975 2976 2996 3012", "poses_and_their_eV_above_it_on_the_structures_mesh": [["Al to 4 Al and 1 Ta; N to 1 Al (×2)", 0.0], ["Al to 3 Al and 1 Ta; Br to 1 Al; N to 1 Al (×2)", 0.28], ["Al to 2 Al and 1 Ta; N to 1 Al (×2)", 0.3]], "structure_Å": "Al1 0.00 0.00 1.58; Br2 -1.90 0.01 3.01; C3 0.09 -2.70 2.79; H4 0.57 -3.69 2.76; H5 -0.89 -2.78 2.30; H6 -0.09 -2.41 3.84; N7 0.95 -1.70 2.11; C8 2.22 -1.65 2.87; H9 2.65 -2.67 2.95; H10 2.96 -1.02 2.36; H11 2.06 -1.26 3.89; C12 0.13 2.69 2.80; H13 -0.04 2.40 3.85; H14 -0.85 2.79 2.33; H15 0.63 3.68 2.77; N16 0.97 1.69 2.11; C17 2.25 1.61 2.85; H18 2.70 2.62 2.93; H19 2.09 1.22 3.87; H20 2.97 0.97 2.33; Ta(s) -0.24 0.00 -1.22; Al(s) 1.17 -2.16 0.15; Al(s) -1.63 2.12 -0.08; Al(s) -1.64 -2.12 -0.08; Al(s) 1.18 2.16 0.15"}, "run_times": ["a search for a fragment's poses with the learned potential PET-MAD (104 atoms): 1,008 s on 16 vCPUs (AMD EPYC).", "relaxations with a learned potential, and not DFT (104 atoms): 23 s on one shared H100.", "rev-vdW-DF2 relaxation of a slab, 5 runs (84 to 104 atoms): 35 to 396 s each on 16 vCPUs (AMD EPYC, Intel Xeon).", "rev-vdW-DF2 single point on a slab, with a search for lower electronic states, 3 runs (84 to 104 atoms): 18 to 297 s each on 16 vCPUs (AMD EPYC, Intel Xeon).", "r²SCAN+rVV10 single point on a slab, with a search for lower electronic states, 2 runs (84 to 104 atoms): 126 to 216 s each on 16 vCPUs (AMD EPYC).", "optB88-vdW single point on a slab, with a search for lower electronic states, 2 runs (84 to 104 atoms): 29 to 80 s each on 16 vCPUs (AMD EPYC).", "RPBE single point on a slab, with a search for lower electronic states, 2 runs (84 to 104 atoms): 28 to 48 s each on 16 vCPUs (AMD EPYC, Intel Xeon).", "rev-vdW-DF2 force constants of an adsorbate by finite differences in the DFT code, 4 runs (104 atoms): 553 to 1,158 s each on 16 vCPUs (AMD EPYC, Intel Xeon)."]}